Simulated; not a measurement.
{"formula": "PuNi", "space_group": "Cmcm", "property": "electric field gradients and quadrupole couplings", "method": {"name": "r²SCAN", "program": "our DFT code", "known_error": "In our tests on 74 crystals, none a known magnet or with a U, 83 quadrupole couplings lay typically 10% from the measured ones, but small ones can be far off, and in four salts with nearly degenerate d orbitals Fe's Mössbauer splittings were mostly 1.6 to 3 times too large."}, "notes": ["The gradients are for atoms at rest. Vzz is the tensor's principal value of largest size. A coupling is the size of eQVzz/h, for the isotope's tabulated quadrupole moment Q (Stone, IAEA, INDC(NDS)-0833, 2021).", "Spin–orbit coupling is left out, which can move the gradients at and beside Pu. In our tests it moved some heavy elements' by next to nothing, and Bi's in Bi₂Se₃ by over half.", "The gradient at Ni is less sure than the known error says. In our repeats of gradients over 0.3 × 10²¹ V/m² that passed our other checks, our DFT code's and VASP's sizes differed by over a quarter at 17 of 48 sites of Ni and 12 of 44 of Ir, against 4% of all others.", "The gradients are those of the magnetic state, whose order, uneven filling of the orbitals or slight distortion can give a site a gradient or an asymmetry that the structure's symmetry forbids. Where it makes a site's atoms differ, the largest is given. An NQR line leaves out the hyperfine field of that order, which would split it.", "The remaining notes are on the crystal's structure and ground state.", "A partly filled 5f shell has several states in r²SCAN, and a calculation can end in one that is up to 0.1 eV per atom above the lowest, with another gap and another ranking of the magnetic orders. In our tests, r²SCAN's volumes for metals with moments on plutonium ran from 6% too small to 10% too large.", "The ground state's moments on plutonium are the spins alone, without the orbital moments that spin–orbit coupling brings. The real moments on plutonium, and their order, may be quite different, and in many such metals they vanish.", "DFT can miss strong correlation in the 5f bands of plutonium, so the real states at the Fermi level may be quite different.", "r²SCAN can give a metal moments that are too large, or that the real one lacks, and can choose the wrong order."], "values": {"sites": {"Pu": {"Vzz_1e21_V_per_m2": null}, "Ni": {"Vzz_1e21_V_per_m2": 3.8, "asymmetry": 0.76, "Vzz_axis": "along a", "isotope": "61Ni", "quadrupole_coupling_size_MHz": 14.9, "highest_NQR_line_MHz": 8.14}}}, "structure": {"cell": {"a": 3.66, "b": 11.001, "c": 3.897}, "sites": [["Pu", "4c", 0, 0.1458, 0.25], ["Ni", "4c", 0, 0.4326, 0.25]], "relaxed_in": "r²SCAN", "starting_structure": "a calculated one from the Materials Project"}, "ground_state": {"method": "r²SCAN", "program": "our DFT code", "energy_above_hull_meV_per_atom": 29, "magnetic_order": "ferromagnetic"}, "notes_on_the_results": {"notes": ["In 10²¹ V/m², Vzz comes out as +9.59 (asymmetry 0.79) at Pu. That isn't given as a value, since the f shell may be partly filled, and this calculation can't be relied on for which of its orbitals are filled.", "By Löwdin's projections, Ni's d orbitals hold 8.81 electrons, and dxy + dx²−y² − (dxz + dyz)/2 − dz² is −0.04, with z along the axis of Vzz. These counts move charge from anions to cations, so they compare only between sites with like neighbours, and to about 0.03 electron. A positive imbalance makes Vzz more positive, but uneven p orbitals, which aren't counted, often outweigh it."]}, "run_times": {"this_property": ["Our DFT code, r²SCAN single point with electric field gradients, 2 runs (4 atoms, spin-polarised): 2.3 min (4,992 k-points) and 5.0 min (13,056 k-points) on 16 vCPUs (AMD EPYC).", "Our DFT code, r²SCAN single point (4 atoms, 2,700 k-points, spin-polarised): 91 s on 16 vCPUs (AMD EPYC).", "Together these used 2.4 vCPU-hours."]}}